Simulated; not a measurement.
{"formula": "CdS", "space_group": "P6_3mc", "property": "point defect", "of": {"defect": "Cl on S's site"}, "method": {"name": "r²SCAN+rVV10 supercell at one k-point, searched from several starting structures in PBEsol, corrected for its size, and set against HSE06's band edges, with the energies of the states that are stable or nearly so from a larger supercell of 96 atoms", "program": "VASP 6.6.1, with our DFT code for the band edges and the permittivity, and pydefect 0.10.1 for the correction", "known_error": "Twenty donors' levels were 0.15 eV from measured ones on average, but the seven deeper than 0.1 eV were 0.4 off and the worst 1.4; formation energies were 0.5 eV off for Schottky and Frenkel pairs, nearly all in halides, and a like calculation of neutral oxygen vacancies was 0.8 eV off; those tests had no larger supercell."}, "notes": ["Charges from +1 to −1 were calculated, in a supercell of 48 atoms whose images lie 10.7 Å apart. There, at one mean-value k-point, away from Γ, VASP relaxed eight defect structures with PBEsol, and then, with r²SCAN+rVV10, the best at each charge that the defect held. A relaxation stops, often at its first step in the second functional, once it is predicted to gain under 4 meV more in the first or 8 meV in the second, and that gain is counted. One that runs out of steps may have up to 50 meV left. The size correction (after Kumagai and Oba) uses a static permittivity of 8.5 to 9.1 by axis.", "A DX centre isn't ruled out, since the search has missed that deep state of charge −1 in other such donors. Only the nearest neighbours are listed, so longer bonds may be left out.", "The remaining notes are on the crystal's structure and ground state.", "The gap in r²SCAN+rVV10 is typically 20 to 30% too narrow, by our tests."], "structure": {"cell": {"a": 4.145, "c": 6.733}, "sites": [["Cd", "2b", "1/3", "2/3", 0], ["S", "2b", "1/3", "2/3", 0.377]], "relaxed_in": "r²SCAN+rVV10", "starting_structure": "a measured one from the Crystallography Open Database"}, "values": {"host_band_gap_eV": 2.23, "stable_charges": [1, 0], "further_charges_may_be_stable": true, "transition_levels": [{"charges": "+1/0", "above_valence_band_eV": 2.2, "below_conduction_band_eV": 0.03, "kind": "shallow donor"}], "formation_energy_with_fermi_level_at_valence_band_top_eV": {"+1": -1.29, "0": 0.91}, "formation_energy_with_fermi_level_in_mid_gap_eV": -0.17, "growth_for_these_energies": {"favours_the_defect": "most", "chemical_potentials_from_elements_at_0_K_eV": {"Cl": -2.14, "S": -1.57}, "in_equilibrium_with": ["elemental Cd", "solid CdCl₂ from the Materials Project"]}}, "measured": ["Measured on CdS (P63mc): defect level below the conduction band 0.03 eV (for Cl, donor, S site).", "Measured on CdS (P63mc): defect level below the conduction band 32.7 meV, or 0.0327 eV (for Cl, donor).", "Measured on CdS (P63mc): defect level below the conduction band 32.7 meV (for Cl, donor, S site).", "Measured on CdS (P63mc): defect level below the conduction band 0.03 eV (for Cl, donor, on S site).", "Measured on CdS (P63mc): defect level below the conduction band 32.7 meV (for Cl, donor)."], "ground_state": {"method": "r²SCAN+rVV10", "program": "our DFT code", "energy_above_hull_meV_per_atom": 0, "magnetic_order": "none"}, "notes_on_the_results": {"notes": ["Aligned by the mean electrostatic potential, HSE06's valence-band top lies 0.37 eV below r²SCAN+rVV10's, and its conduction-band bottom 0.26 eV above r²SCAN+rVV10's, whose gap is 1.60 eV with the supercell's settings. Unless it is said below, a deep level stays put while those edges move, so its depth changes by that edge's shift.", "With r²SCAN+rVV10, VASP also relaxed the states that are stable or nearly so in a larger supercell, of 96 atoms whose images lie 13.5 Å apart, and corrected them likewise. That changed their energies by −0.01 eV at +1. The results include those changes, while the structures and any other state's energy are the first cell's. Counting from the valence-band top, the first cell alone gave (+1/0) shallow, about 0.03 eV from the conduction-band bottom by a hydrogen-like model.", "The level (+1/0) is shallow: no deeper state of its electron was found by a search that began in PBEsol, and a hydrogen-like model with a calculated band mass of 0.17 free-electron masses binds it by roughly 0.03 eV.", "At a charge of +1, it has 4 Cd at 2.74 to 2.78 Å, where S had 4 Cd at 2.53 Å.", "Cl₂ is taken as no richer than at 1000 K and 1 bar, and all else is at 0 K. With the Fermi level less than 1.29 eV above the valence-band top its energy is below zero, so it would form until it had pushed the Fermi level back."]}, "run_times": {"this_property": ["Our DFT code, r²SCAN single point, 2 runs (4 atoms): 6 s (144 k-points) and 8 s (486 k-points) on 4 vCPUs (AMD EPYC).", "Our DFT code, r²SCAN single point with band energies, 3 runs (4 atoms): from 5 s (144 k-points, bands at 3 k-points) to 6 s (245 k-points, bands at 4 k-points) on 4 vCPUs (AMD EPYC), summing to 17 s.", "Our DFT code, HSE06 single point (4 atoms, 144 k-points): 10 s on 16 vCPUs (AMD EPYC).", "Our DFT code, r²SCAN DFPT Γ-point phonons, permittivity and Born charges with their ground state (4 atoms, 196 k-points, 600-point k-mesh for the density and further k-points of its own for the field's response): 61 s on 4 vCPUs (AMD EPYC).", "pydefect, finite-size charge corrections, 8 runs: 2 s each on 4 vCPUs (Intel Xeon), summing to 16 s.", "Its runs, timed or not, include those on the perfect crystal, and any on an element, but not those behind its hull of competing phases."]}}